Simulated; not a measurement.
{"material": "Fm-3m PaN(111) on P6₃/mmc TaS₂(0001)", "family": "joints between two conductors", "design": {"substrate": "TaS2", "film": "PaN", "fit": 1}, "method": "One abrupt interface between two stoichiometric slabs in vacuum, at 0 K, with the film strained to the substrate. Indices are on the axes of each space group's standard setting. Each crystal was relaxed beforehand in r²SCAN+rVV10 in VASP. The learned potential PET-MAD ranked its faces and endings, and with D3 chose the arrangement, and but for magnetic metals and some other magnets set the film's thinning and inner displacements and each slab's far face, which DFT holds as they are. r²SCAN+rVV10 in our DFT code (PAW, 480 eV, dipole correction) relaxed up to 6 Å on each side of the interface, and the same atoms of each slab alone, for up to three pairs of endings. The values are those of the pair with the highest work of separation less the cost of its two cuts, which is the potential's less what the bare slabs gain in DFT.", "check_against_measurements": {"summary": "The works were compared with published values for 30 pairs. The 6 pairs of solid elements, whose values rest on estimated surface energies, were 0.27 J/m² off (root mean square), but the 24 of a metal on a carbide, nitride or boride, mostly measured as liquid drops and then raised by 28% (the median by which the solid metals' calculated surface energies exceed their liquids' measured surface tensions), were 1.3 J/m² too high on average, and their differences hardly beat predicting none (1.15 against 1.26 J/m²). The work functions of 41 faces, nearly all of elements, were 0.31 eV off, and 0.11 eV too low on average. Works between other compounds, and the distance, are unchecked. About a fifth of the library was added after this comparison: most of its magnets, ordered alloys and semimetals, every crystal of over 24 atoms, and those with Pr, Nd or a noble gas.", "properties": {"work of separation": {"bar": "missed, with an error in a change of 1.18 J/m², against a bar of 0.45 and 1.44 for predicting no change", "least_change_taken_as_resolved": "1.45 J/m²"}, "contact potential": {"bar": "missed, with an error in a change of 0.41 eV, against a bar of 0.30 and 0.82 for predicting no change", "least_change_taken_as_resolved": "0.45 eV"}}}, "warnings": ["Nothing tests how far the two crystals would react in time, or whether this interface could be grown. Other faces, endings or oxygen contents can give very different values."], "substrate": {"formula": "TaS2", "space_group": "P6_3/mmc", "lattice_lengths_A": [3.322, 3.322, 12.152], "face": "(0001)", "cells_in_the_ending": 1, "outer_planes_before_relaxing": "S, Ta at 1.6 Å", "on_the_relaxed_bare_face": "each element's outermost atom lies at a depth of 0.0 Å for S and 1.6 Å for Ta", "bare_work_function_eV": 6.12}, "film": {"formula": "PaN", "space_group": "Fm-3m", "lattice_lengths_A": [4.935, 4.935, 4.935], "face": "(111)", "cells_in_the_ending": 1, "outer_planes_before_relaxing": "Pa, N at 1.4 Å, Pa at 2.8 Å", "on_the_relaxed_bare_face": "each element's outermost atom lies at a depth of 0.0 Å for Pa and 1.4 Å for N", "note": "The lattice lengths are the unstrained crystal's, and the bare levels the strained film's.", "bare_work_function_eV": 3.63}, "fit": "1 cell of PaN(111) on 1 of TaS₂(0001), with [01-1] along [11-20], in 9.6 Å² and 16 atoms; the film is strained by −4.8% and −4.8% in the plane and +7.6% along its normal", "values": {"work_of_separation_J_per_m2": 4.08, "shortest_distance_across_A": 2.88, "contact_potential_eV": -2.5}, "standard_errors": {}, "definitions": {"work_of_separation_J_per_m2": "The energy to part the interface into two relaxed slabs, with the film still strained.", "shortest_distance_across_A": "The shortest distance between an atom of the substrate and one of the film.", "contact_potential_eV": "The film's work function less the substrate's, on the bare faces that join."}, "search": ["the learned potential PET-MAD, with D3's dispersion, relaxed 32 placings of 2 pairs of endings, and has a work of separation of 4.19 J/m² for this one", "TaS₂ ends, before relaxing and in one cell of its face, in S, Ta at 1.6 Å", "PaN ends, before relaxing and in one cell of its face, in Pa, N at 1.4 Å, Pa at 2.8 Å"], "other_endings": [], "bonding": "shortest distance across 2.88 Å (Pa–S, the film's atom first); contacts within 1.17 times their covalent radii and 0.7 Å of both atoms' shortest: Pa–S 31.4 per nm² at 2.88 Å", "structure": {"cell_A": [[3.322, 0.0, 0.0], [-1.661, 2.877, 0.0], [0.0, 0.0, 38.4]], "symbols": "S Ta S S Ta S N Pa N Pa N Pa N Pa N Pa", "substrate_atoms": 6, "positions_from_the_learned_potential_A": [[-0.01, 1.92, 6.88], [-0.0, 0.01, 8.44], [-0.0, 1.93, 9.98], [1.66, 0.97, 12.96], [0.0, 0.01, 14.48], [1.67, 0.97, 16.13], [-1.63, 2.87, 31.52], [1.69, 0.95, 30.54], [0.02, 1.92, 28.86], [0.02, 0.0, 27.43], [1.68, 0.96, 25.89], [0.02, 1.92, 24.36], [0.0, 0.01, 22.83], [1.68, 0.96, 21.29], [0.01, 1.93, 19.72], [0.01, 0.01, 18.24]], "relaxed_positions_A": [[-0.01, 1.92, 6.88], [-0.0, 0.01, 8.44], [-0.0, 1.93, 9.98], [1.67, 0.97, 12.96], [0.0, 0.01, 14.5], [1.66, 0.97, 16.12], [-1.63, 2.87, 31.47], [1.69, 0.96, 30.48], [0.02, 1.92, 28.8], [0.02, 0.01, 27.37], [1.68, 0.96, 25.83], [0.02, 1.92, 24.3], [0.01, 0.01, 22.79], [1.67, 0.96, 21.29], [0.01, 1.93, 19.76], [0.01, 0.01, 18.27]], "largest_force_eV_per_A": 0.07}, "run_times": ["structure search with the learned potential PET-MAD and D3 (16 atoms): 68 s on 16 vCPUs (Intel Xeon).", "r²SCAN+rVV10 relaxation of a slab in our DFT code, 2 runs (10 to 16 atoms): 49 to 151 s each on 16 vCPUs (Intel Xeon).", "r²SCAN+rVV10 single point of a slab in our DFT code, 2 runs (10 to 16 atoms): 38 to 155 s each on 16 vCPUs (Intel Xeon).", "r²SCAN+rVV10 relaxation of a slab in our DFT code (6 atoms): 19 s on 16 vCPUs (Intel Xeon).", "r²SCAN+rVV10 single point of a slab in our DFT code (6 atoms): 4 s on 16 vCPUs (AMD EPYC)."]}